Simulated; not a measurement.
{"fragment": "CH2COH", "formula": "C2H3O", "face": "Rh(111)", "about": "Part of a network of reactions for the thermal atomic layer deposition of Rh on itself. The slab was cut from the crystal at rev-vdW-DF2's lattice (a = 3.811 Å), and is 6.6 Å thick, with its lowest 50% of atoms held. In rev-vdW-DF2's tests of this slab with Cl, CO and an adatom, a finer k-mesh than the energies' moved an energy of adsorption by up to 0.01 eV (0.6%), a wider cell (where the site was the same) by 0.04 eV (2.1%), and more held layers by 0.06 eV (3.0%), where the percentages are of those energies' mean size. The clean slab has no moment in rev-vdW-DF2, but r²SCAN+rVV10 has a magnetic state that is 3 meV an atom lower, which isn't used.", "method": "Plane-wave PAW DFT. rev-vdW-DF2 made the structures and vibrations, from starts that learned potentials proposed, and r²SCAN+rVV10, optB88-vdW and RPBE are single points on those structures. optB88-vdW is close kin to rev-vdW-DF2, so their agreement shows little, and RPBE has no dispersion, so it binds large fragments too weakly. A star marks what is adsorbed. Each fragment is alone in its cell on a clean face, where a film that grows is crowded and rough. Energies are electronic, with no zero-point energy unless they say so. The slab is Rh64, with its lowest 32 atoms held, in a cell of 1.01 nm² by 22.5 Å, with a dipole correction. Its k-mesh is 2×2 shifted for structures and 3×3 shifted for energies, which are extrapolated from a Gaussian smearing of 0.2 eV. Each energy had a search for lower electronic states. rev-vdW-DF2's also tested for a magnet, and the other methods have spin only where it found one. Free molecules and solids were relaxed in rev-vdW-DF2 too, in cells and meshes of their own, and each method has one cutoff for them and the slab. Atoms count as bonded within 1.22 times the sum of their covalent radii plus 0.1 Å, and hollows of different stacking aren't told apart. Wavenumbers are with the slab held still, so by the reduced mass the stretch of a bond to one of its atoms is too low, by up to about half where that atom is much the lighter.", "search": "The learned potential PET-MAD relaxed 112 starts, which were made by docking it at random sites. It then tried 64 changes to the lowest. Another learned potential relaxed 144 more starts. DFT relaxed 5 of the proposed structures.", "known_errors": ["Against 9 binding energies of H, O and small molecules on Ru, Rh and Ir, derived from measurements, the mean absolute error was 0.33 eV (29% of the mean size) in rev-vdW-DF2, 0.49 (43%) in r²SCAN+rVV10, 0.33 (29%) in optB88-vdW and 0.29 (25%) in RPBE. In rev-vdW-DF2, all of them were too strong. RPBE's error is mostly that of NH₃ and two alkanes, which it binds too weakly or not at all. In rev-vdW-DF2, 7 differences between them of over 0.2 eV (0.61 on average) were 25% off, and 100% had the right sign. So rev-vdW-DF2 missed our pass mark (0.2 eV and 25%, with differences under 50% off and 85% right in sign). Trends between faces are barely tested. No measured case had a halogen, a precursor or a large ligand, or was on Mo or a compound.", "A random 75 early fragments were searched again, about three times as hard and from another seed. In rev-vdW-DF2 that found a state over 0.1 eV lower (3% of a mean formation energy) in 6 of them, by at most 0.8 eV. The larger ones among them had had about 50 to 65 starts on PET-MAD, where later ones have 112."], "formation_energy_eV": {"reaction": "2 CH4(g) + H2O(g) → CH2COH* + 3.5 H2(g)", "rev-vdW-DF2": 1.88, "r²SCAN+rVV10": 2.04, "optB88-vdW": 1.9, "RPBE": 2.97, "range": "1.09 eV, 50% of their mean size (0.16 eV without RPBE)", "signs": "agree"}, "in_rev-vdW-DF2": {"bonded": "C to 1 Rh; C to 2 Rh", "bonds_to_the_slab_Å": {"C1–Rh(s)": [2.08], "C4–Rh(s)": [2.07, 2.07]}, "own_bonds_Å": {"C1–H2": 1.1, "C1–H3": 1.1, "C1–C4": 1.48, "C4–O5": 1.36, "O5–H6": 0.99}, "bader_charge_e": -0.12, "bader_charges_e": {"C1": -0.1, "H2": 0.04, "H3": 0.04, "C4": 0.39, "O5": -1.04, "H6": 0.55}, "work_function_eV": {"clean": 5.43, "with_it": 5.27}, "d_band_centre_of_the_bonded_atoms_when_clean_eV": -1.77, "largest_move_of_a_slab_atom_Å": 0.12, "wavenumbers_cm-1": "121 155 163 265 285 430 503 569 583 950 961 963 1142 1275 1354 2912 2973 3381", "poses_and_their_eV_above_it_on_the_structures_mesh": [["C to 1 Rh; C to 2 Rh", 0.0], ["C to 2 Rh (×2); H to 1 Rh", 0.05], ["C to 2 Rh (×2); H to 1 Rh", 0.1], ["C to 1 Rh; C to 2 Rh; O to 1 Rh", 0.22]], "structure_Å": "C1 0.00 0.00 2.03; H2 -0.74 0.63 2.56; H3 0.16 -0.96 2.55; C4 1.25 0.71 1.68; O5 1.98 1.15 2.73; H6 2.79 1.60 2.38; Rh(s) -0.61 -0.36 0.08; Rh(s) 2.14 -0.32 0.12; Rh(s) 0.80 2.00 0.12"}, "run_times": ["a search for a fragment's poses with the learned potential PET-MAD (70 atoms): 330 s on 16 vCPUs (AMD EPYC).", "relaxations with a learned potential, and not DFT (70 atoms): 19 s on one shared H100.", "rev-vdW-DF2 relaxation of a slab, 6 runs (64 to 70 atoms): 27 to 290 s each on 16 vCPUs (AMD EPYC).", "rev-vdW-DF2 single point on a slab, with a search for lower electronic states, 4 runs (64 to 70 atoms): 21 to 387 s each on 16 vCPUs (AMD EPYC).", "r²SCAN+rVV10 single point on a slab, with a search for lower electronic states, 2 runs (64 to 70 atoms): 103 to 185 s each on 16 vCPUs (AMD EPYC).", "optB88-vdW single point on a slab, with a search for lower electronic states, 2 runs (64 to 70 atoms): 43 to 92 s each on 16 vCPUs (AMD EPYC).", "RPBE single point on a slab, with a search for lower electronic states, 2 runs (64 to 70 atoms): 26 to 57 s each on 16 vCPUs (AMD EPYC).", "rev-vdW-DF2 force constants of an adsorbate by finite differences in the DFT code (70 atoms): 580 s on 16 vCPUs (AMD EPYC)."]}